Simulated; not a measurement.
{"formula": "La3IrPd2Sn3", "space_group": "P-62m", "property": "Bader charges", "method": {"name": "r²SCAN, with Bader's analysis of the density", "program": "our DFT code", "known_error": "In our tests on over 100 crystals, our DFT code's and VASP's mean charges of an element differed by 0.01 e in the median, and by about 0.3 e at most, in perchlorates, where our DFT code's match a calculation with all the electrons."}, "notes": ["A Bader charge is not an oxidation state: in a salt it's usually smaller, and in an alloy it also counts how the atoms share the space.", "Our own script averages the atoms' charges, and gives any maximum of the density on a bond between two like atoms of a non-metal or metalloid to those atoms.", "Electrons between the atoms, as in an electride, count as an atom's unless the density has a maximum there.", "The values leave out spin–orbit coupling."], "structure": {"cell": {"a": 7.672, "c": 4.19}, "sites": [["La", "3f", 0.4106, 0, 0], ["Ir", "1a", 0, 0, 0], ["Pd", "2d", "1/3", "2/3", 0.5], ["Sn", "3g", 0.7558, 0, 0.5]], "relaxed_in": "r²SCAN", "starting_structure": "a calculated one from the Open Quantum Materials Database"}, "values": {"mean_charges_e": {"La": 1.46, "Ir": -1.45, "Pd": -1.21, "Sn": -0.17}, "mean_basin_volumes_Å3": {"La": 22.0, "Ir": 24.4, "Pd": 25.0, "Sn": 24.4}}, "ground_state": {"method": "r²SCAN", "program": "our DFT code", "energy_above_hull_meV_per_atom": 0, "magnetic_order": "none"}, "run_times": {"this_property": ["Our DFT code, r²SCAN single point with Bader charges (9 atoms, 588 k-points): 40 s on 4 vCPUs (AMD EPYC)."]}}